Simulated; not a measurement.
{"formula": "Rb3KAu2Sb2", "space_group": "Pm", "property": "effective masses", "method": {"name": "r²SCAN+rVV10 without spin–orbit coupling or phonons, as the bare bands' conductivity masses, averaged over each edge's carriers at 300 K", "program": "The DFT code and BoltzTraP2 26.3.1", "known_error": "In our tests against HSE06 with spin–orbit coupling, r²SCAN's mean masses were 8% off for the electrons of 12 semiconductors and 13% off for the holes of nine, which were mostly too light."}, "notes": ["A carrier's mass is the harmonic mean over directions.", "The distance to the next band is the least at one k-point, among the states within 0.1 eV of the edge.", "Spin–orbit coupling on its heavy atoms can change the masses markedly.", "The remaining notes are on the crystal's structure and ground state.", "The gap in r²SCAN+rVV10 is typically 20 to 30% too narrow, by our tests."], "structure": {"cell": {"a": 6.488, "b": 6.695, "c": 6.891, "beta": 107.61}, "sites": [["Rb", "1a", 0, 0, 0], ["Rb", "1a", 0.3498, 0, 0.6753], ["Rb", "1b", 0.0325, 0.5, 0.3111], ["K", "1b", 0.6866, 0.5, 0.6359], ["Au", "2c", 0.5139, 0.2517, 0.1619], ["Sb", "1a", 0.7675, 0, 0.4255], ["Sb", "1b", 0.2692, 0.5, 0.8866]], "relaxed_in": "r²SCAN+rVV10", "starting_structure": "a calculated one from the Open Quantum Materials Database"}, "values": {"electron_mass_mₑ": 0.41, "electron_masses_by_direction_mₑ": {"along b": 0.23, "at 14° from [10−1]": 0.61, "at 10° from [101]": 0.74}, "electron_density_of_states_mass_mₑ": 0.45, "effective_density_of_conduction_states_at_300_K_per_cm3": 7.6e+18, "conduction_bottom_at": "Γ", "distance_to_the_next_conduction_band_eV": 0.51, "hole_mass_mₑ": 2.3, "hole_masses_by_direction_mₑ": {"at 10° from [101]": 1.5, "along b": 2.6, "at 6° from [10−1]": 3.5}, "hole_density_of_states_mass_mₑ": 3.6, "effective_density_of_valence_states_at_300_K_per_cm3": 1.7e+20, "valence_top_at": "Γ", "distance_to_the_next_valence_band_eV": 0.49}, "ground_state": {"method": "r²SCAN+rVV10", "program": "dft", "energy_above_hull_meV_per_atom": 3, "magnetic_order": "none"}, "run_times": {"this_property": ["r²SCAN+rVV10 single point with band energies, 6 runs (8 atoms, 36 k-points): from 10 s (bands at 64 k-points) to 15 s (bands at 320 k-points) on 16 vCPUs, summing to 76 s.", "BoltzTraP2, band interpolation and Boltzmann transport (8 atoms, 6 bands, 678 irreducible k-points): 29 s on 4 vCPUs (AMD EPYC).", "Together these used 22 vCPU-minutes."]}}